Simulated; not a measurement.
{"formula": "HoZn3", "space_group": "Pnma", "property": "plasma frequency and Fermi velocity", "method": {"name": "r²SCAN", "program": "Our DFT code and BoltzTraP2 26.3.1", "known_error": "In our tests on 28 metals, its plasma frequencies missed the measured ones by 13% in the median and were mostly too high, most of all in the magnets Fe and FeSn, at 1.7 and 2.6 times the measured."}, "notes": ["BoltzTraP2 interpolated the bands from 2170 irreducible k-points. The sums over the Fermi surface are at 300 K, without spin–orbit coupling. The plasma frequency is Drude's, unscreened. All electrons are taken to have one mean free path λ, which isn't calculated. Correlations that make electrons heavier are left out.", "The remaining notes are on the crystal's structure and ground state.", "Ho is calculated as trivalent, with its 4f electrons held in the core, so their moment and levels are left out. Its PAW file is pslibrary's, regenerated with an added f projector that was set by agreement with VASP."], "caution": "The crystal's structure or ground state is in some doubt; see the notes after the results.", "values": {"plasma_frequency_eV": 3.81, "rms_fermi_velocity_1e5_m_per_s": 4.94, "resistivity_times_mean_free_path_1e-16_ohm_m2": 17.6, "lowest_plasma_frequency_eV": 3.25, "highest_plasma_frequency_eV": 4.31, "resistivity_times_mean_free_path_along_best_axis_1e-16_ohm_m2": 13.7, "resistivity_times_mean_free_path_along_worst_axis_1e-16_ohm_m2": 24.9}, "structure": {"cell": {"a": 6.62, "b": 4.308, "c": 9.925}, "sites": [["Ho", "4c", 0.2198, 0.25, 0.1615], ["Zn", "4c", 0.0831, 0.25, 0.8534], ["Zn", "4c", 0.2795, 0.25, 0.4563], ["Zn", "4c", 0.4624, 0.25, 0.895]], "relaxed_in": "r²SCAN", "starting_structure": "a measured one from the Crystallography Open Database"}, "ground_state": {"method": "r²SCAN", "program": "our DFT code", "energy_above_hull_meV_per_atom": 0, "magnetic_order_without_4f_moments": "none"}, "notes_on_the_results": {"notes": ["The plasma frequency is 4.31 eV along b, 3.80 along a and 3.25 along c, with a root mean square of 3.81. On their own k-mesh, these sums have 0.40 states per eV and atom at the Fermi level.", "The resistivity times λ is 13.7 × 10⁻¹⁶ Ω m² along b, 17.5 along a and 24.9 along c, with a harmonic mean of 17.6.", "The remaining notes are on the crystal's structure and ground state.", "Only estimates put some other structures of this formula higher, so one may still be lower. They rest partly on a stored DFT result in VASP's r²SCAN, shifted by a fit to the scale of our DFT code's r²SCAN, and partly on a structure that a learned potential relaxed, and DFT didn't."]}, "run_times": {"this_property": ["Our DFT code, r²SCAN single point with band energies, 10 runs (16 atoms, 168 k-points): from 13 s (bands at 64 k-points) to 65 s (bands at 1,085 k-points) on 16 vCPUs (AMD EPYC), summing to 5.4 min.", "BoltzTraP2, band interpolation and Boltzmann transport, 5 runs (16 atoms, 8 bands): from 4 s (64 irreducible k-points) to 33 s (2,170 irreducible k-points) on 4 vCPUs (AMD EPYC), summing to 55 s.", "Together these used 90 vCPU-minutes."]}}